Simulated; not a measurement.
{"formula": "BaGa2O4", "space_group": "P6_322", "property": "second-order optical susceptibility", "method": {"name": "the symmetry of the structure as r²SCAN relaxed it, within 0.03 Å", "program": "dft", "known_error": "It is exact for that structure, but the relaxation can lose a weak distortion, and can't find one that the starting structure's symmetry forbids."}, "notes": ["It is zero at low frequency, since the point group allows only d₁₄ = −d₂₅, which Kleinman's symmetry forbids there. At higher frequencies d₁₄ needn't be zero.", "The remaining notes are on the crystal's structure and ground state.", "The gap in r²SCAN is typically 20 to 30% too narrow, by our tests."], "caution": "Some of these results are doubtful; see the notes after them.", "structure": {"cell": {"a": 5.311, "c": 9.127}, "sites": [["Ba", "2b", 0, 0, 0.25], ["Ga", "4f", "1/3", "2/3", 0.0502], ["O", "2c", "1/3", "2/3", 0.25], ["O", "6g", 0.3314, 0, 0]], "relaxed_in": "r²SCAN", "starting_structure": "a calculated one from the Open Quantum Materials Database"}, "values": {"powder_d_pm_per_V": 0.0, "largest_d_with_pump_and_harmonic_polarised_alike_pm_per_V": 0.0}, "ground_state": {"method": "r²SCAN", "program": "dft", "energy_above_hull_meV_per_atom": 29, "magnetic_order": "none"}, "notes_on_the_results": {"notes": ["A vibration at Γ is imaginary, at 78i cm⁻¹, so in r²SCAN the crystal would distort, unless zero-point motion or heat holds it. The values are for the structure as it stands.", "The remaining notes are on the crystal's structure and ground state.", "The crystal lies 29 meV per atom above another structure of this formula, one built by analogy with a form of BaFe₂O₄, in space group Cmc2_1."]}}